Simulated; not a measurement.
{"series": "Ag through monolayer 1H-MoS₂ with no defect, under biaxial tension", "what_changes": "the strain", "about": "These values are gathered from the members' own records, and the series may have further members that aren't given here. A pair of members is compared in the methods that have both. The methods disagree on it if two put it in opposite orders, each by more than any stated margin, and it's otherwise too close to tell if one is within that margin. Signs are counted likewise. A percentage is null where the mean size is within the margin. Agreement between methods doesn't show that they're right.", "quantities": [{"quantity": "the barrier for one neutral atom to pass through, from where it lands on the upper face (0 where it falls into the opening; a low one can hide a deep trap, as it leaves out the energy to get away), in eV", "methods_and_checks": ["Plane-wave PAW DFT in our DFT code, on a neutral, free-standing sheet. r²SCAN+rVV10 (in TaS₂ and NbS₂, rev-vdW-DF2) relaxed the minima and paths, which the learned potential PET-MAD-S 1.6 proposed, and the other functionals are single points at its structures. The barriers are unchecked, as we found no measured one for a metal's passage through a known opening. Against related measurements, mostly on supported sheets or bulk crystals, r²SCAN+rVV10 missed two of our marks. Taking a top under the free atom's energy plus 0.3 eV as passable, it gave 4 of 5 reported outcomes (3 of them inferred with DFT's help), but not the only one that was blocked, Au at bilayer silica. For K on graphene it gave a binding 46% (0.46 eV) stronger, and a height just over 7% lower, than those on graphite, against marks of 25% and 7%. It met our marks on 6 bond lengths in graphene's holes (1.2% off on average; 4 are EXAFS fits of N-doped carbon powders) and on adatoms' sites and magnetism (5 of 6 right, but not Co's site). The search can miss a lower path or minimum. A second one, with other random starts and twice the effort, moved 5 of 58 random cases' barriers by over 0.1 eV: one down by 0.4 eV (53%), and four up by 8 to 14%. Another learned potential led DFT to a barrier over 0.1 eV lower in 2 of 27 (by 4 to 5%), and to such a deeper minimum in 1 of 28 (by 7% of its binding). Cells about twice as large moved 10 barriers by 0.05 eV on average (1.5% of their mean, but 45% of the smallest), and their binding energies by up to 7%, though the cases that depend most on the k-mesh weren't among them. In 4 cases VASP, on the same structures, differed by up to 0.02 eV in the barrier (at most 8%) and up to 0.13 eV in the binding energy (29% of that one)."], "members": [{"member": "0%", "r²SCAN+rVV10": 6.35, "HSE06+rVV10": 6.03, "rev-vdW-DF2": 6.41, "RPBE": 7.0}, {"member": "2%", "r²SCAN+rVV10": 4.72, "HSE06+rVV10": 4.43, "rev-vdW-DF2": 4.71, "RPBE": 5.2}, {"member": "4%", "r²SCAN+rVV10": 3.44, "HSE06+rVV10": 3.12, "rev-vdW-DF2": 3.42, "RPBE": 3.89}, {"member": "6%", "r²SCAN+rVV10": 2.46, "HSE06+rVV10": 2.32, "rev-vdW-DF2": 2.47, "RPBE": 2.65}], "agreement": {"margin": 0.1, "all methods": {"on_each_member's_sign": {"agree": 4, "disagree": 0}, "on_each_pair's_order": {"agree": 6, "disagree": 0}}, "HSE06+rVV10 against r²SCAN+rVV10": {"on_each_member's_sign": {"agree": 4, "disagree": 0}, "on_each_pair's_order": {"agree": 6, "disagree": 0}, "mean_difference": -0.267, "mean_absolute_difference_as_percent_of_the_mean_size": 6.3, "mean_absolute_difference_in_changes_between_members_as_percent_of_their_mean_size": 4.4}, "rev-vdW-DF2 against r²SCAN+rVV10": {"on_each_member's_sign": {"agree": 4, "disagree": 0}, "on_each_pair's_order": {"agree": 6, "disagree": 0}, "mean_difference": 0.01, "mean_absolute_difference_as_percent_of_the_mean_size": 0.6, "mean_absolute_difference_in_changes_between_members_as_percent_of_their_mean_size": 2.0}, "RPBE against r²SCAN+rVV10": {"on_each_member's_sign": {"agree": 4, "disagree": 0}, "on_each_pair's_order": {"agree": 6, "disagree": 0}, "mean_difference": 0.443, "mean_absolute_difference_as_percent_of_the_mean_size": 10.4, "mean_absolute_difference_in_changes_between_members_as_percent_of_their_mean_size": 10.9}}}, {"quantity": "the atom's binding energy in the deepest minimum that was found at the opening with the sheet's atoms in their places, from the free atom (positive where it binds), in eV", "methods_and_checks": ["Plane-wave PAW DFT in our DFT code, on a neutral, free-standing sheet. r²SCAN+rVV10 (in TaS₂ and NbS₂, rev-vdW-DF2) relaxed the minima and paths, which the learned potential PET-MAD-S 1.6 proposed, and the other functionals are single points at its structures. The barriers are unchecked, as we found no measured one for a metal's passage through a known opening. Against related measurements, mostly on supported sheets or bulk crystals, r²SCAN+rVV10 missed two of our marks. Taking a top under the free atom's energy plus 0.3 eV as passable, it gave 4 of 5 reported outcomes (3 of them inferred with DFT's help), but not the only one that was blocked, Au at bilayer silica. For K on graphene it gave a binding 46% (0.46 eV) stronger, and a height just over 7% lower, than those on graphite, against marks of 25% and 7%. It met our marks on 6 bond lengths in graphene's holes (1.2% off on average; 4 are EXAFS fits of N-doped carbon powders) and on adatoms' sites and magnetism (5 of 6 right, but not Co's site). The search can miss a lower path or minimum. A second one, with other random starts and twice the effort, moved 5 of 58 random cases' barriers by over 0.1 eV: one down by 0.4 eV (53%), and four up by 8 to 14%. Another learned potential led DFT to a barrier over 0.1 eV lower in 2 of 27 (by 4 to 5%), and to such a deeper minimum in 1 of 28 (by 7% of its binding). Cells about twice as large moved 10 barriers by 0.05 eV on average (1.5% of their mean, but 45% of the smallest), and their binding energies by up to 7%, though the cases that depend most on the k-mesh weren't among them. In 4 cases VASP, on the same structures, differed by up to 0.02 eV in the barrier (at most 8%) and up to 0.13 eV in the binding energy (29% of that one)."], "members": [{"member": "0%", "r²SCAN+rVV10": 0.87, "HSE06+rVV10": 0.72, "rev-vdW-DF2": 0.71, "RPBE": 0.16}, {"member": "2%", "r²SCAN+rVV10": 0.89, "HSE06+rVV10": 0.81, "rev-vdW-DF2": 0.67, "RPBE": 0.08}, {"member": "4%", "r²SCAN+rVV10": 1.12, "HSE06+rVV10": 1.19, "rev-vdW-DF2": 0.73, "RPBE": 0.09}, {"member": "6%", "r²SCAN+rVV10": 1.43, "HSE06+rVV10": 1.58, "rev-vdW-DF2": 0.99, "RPBE": 0.35}], "agreement": {"margin": 0.1, "all methods": {"on_each_member's_sign": {"agree": 2, "disagree": 0, "too_close_to_tell": 2}, "on_each_pair's_order": {"agree": 3, "disagree": 0, "too_close_to_tell": 3}}, "HSE06+rVV10 against r²SCAN+rVV10": {"on_each_member's_sign": {"agree": 4, "disagree": 0}, "on_each_pair's_order": {"agree": 5, "disagree": 0, "too_close_to_tell": 1}, "mean_difference": -0.0025, "mean_absolute_difference_as_percent_of_the_mean_size": 10.4, "mean_absolute_difference_in_changes_between_members_as_percent_of_their_mean_size": 55.0}, "rev-vdW-DF2 against r²SCAN+rVV10": {"on_each_member's_sign": {"agree": 4, "disagree": 0}, "on_each_pair's_order": {"agree": 3, "disagree": 0, "too_close_to_tell": 3}, "mean_difference": -0.302, "mean_absolute_difference_as_percent_of_the_mean_size": 28.1, "mean_absolute_difference_in_changes_between_members_as_percent_of_their_mean_size": 52.9}, "RPBE against r²SCAN+rVV10": {"on_each_member's_sign": {"agree": 2, "disagree": 0, "too_close_to_tell": 2}, "on_each_pair's_order": {"agree": 3, "disagree": 0, "too_close_to_tell": 3}, "mean_difference": -0.907, "mean_absolute_difference_as_percent_of_the_mean_size": 84.2, "mean_absolute_difference_in_changes_between_members_as_percent_of_their_mean_size": 69.6}}}]}